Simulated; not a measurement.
{"material": "Pd(111) on CaSnO₃(001) (orthorhombic perovskite structure)", "family": "metal films on oxides and halides", "design": {"metal": "Pd(111)", "substrate": "CaSnO3(001)"}, "interface": "Pd(111) on CaSnO₃(001) (orthorhombic perovskite structure)", "metal_structure": "fcc", "model": "A clean film on a clean face, at 0 K. It is strained to a common cell with at least six of its atoms to a layer, and never to a smaller one or a multiple of that, even where the two lattices match, so it usually meets the face at many different sites. The work of adhesion is the work to part them, or twice the metal's surface energy if that is less. The contact angle follows from it by the Young–Dupré equation.", "method": "r²SCAN+rVV10 with PAW at 450 eV, in the DFT code. The learned potential PET-MAD searched for the face's reconstruction and the film's placing, and DFT relaxed the lowest that it found, with the ceramic's lower half held and the film's outer layers rigid. There is no dipole correction. Each material's crystal and surface energy, and an insulator's band edges, were calculated once beforehand, and aren't among this design's timed runs.", "check_against_measurements": {"summary": "The work of adhesion was compared with published wetting, mostly read at second hand (Harding 1970, Ogino 1973, Li 1992, Gladkikh 2015, and others). Nearly all is of liquid drops, whose works were divided by 0.78, the median ratio of the liquids' measured tensions to the calculated surface energies. On 46 pairs, changes were 0.73 J/m² off, against 0.84 for predicting none, but changes of substrate alone were no better than predicting none, and Fe, Co and Ni on silica came out about 1 J/m² too low. So the least change is supported only for a change of metal. A single contact angle, fitted to all pairs, does better, at 0.60. Pairs that reacted in the laboratory were left out, though some are allowed here, such as Ti on MgO. The angle was not scored, and the height and the barrier are unchecked. Three pairs that were found later, on Y₂O₃ and BaTiO₃, were missed by 0.4 to 0.6 J/m², and leave those figures nearly as they are. Only 16 of the listed crystals were compared, so the rest are unchecked, as are films of Sb, Bi and compounds.", "properties": {"work of adhesion": {"bar": "missed, with an error in a change of 0.73 J/m² where at most 0.45 was allowed, and 73% of signs right where 80% were needed", "least_change_taken_as_resolved": "0.8 J/m²"}}, "failed": {"a work of adhesion's change between two substrates": "an error in a change of 0.68 J/m², against a bar of 0.45 and 0.60 for predicting no change"}}, "work_of_adhesion_J_per_m2": 1.56, "work_to_part_J_per_m2": 1.56, "work_to_part_before_sides_relax_J_per_m2": 2.24, "work_to_part_by_PET_MAD_J_per_m2": 1.15, "given_back_as_sides_relax_J_per_m2": {"film": 0.09, "ceramic": 0.59}, "contact_angle_degrees": 100, "metal_surface_energy_J_per_m2": 1.89, "ceramic_surface_energy_mean_of_both_faces_J_per_m2": 1.63, "first_layer_above_highest_ceramic_atom_angstrom": 1.73, "first_layer_to_nearest_ceramic_atom": {"Pd–O": {"least_angstrom": 2.04, "mean_angstrom": 2.52, "film_atoms": 14, "film_atoms_near_the_least": 7, "near_means_within_angstrom": 0.35}, "Pd–Ca": {"least_angstrom": 2.92, "mean_angstrom": 3.36, "film_atoms": 14, "film_atoms_near_the_least": 7, "near_means_within_angstrom": 0.35}, "Pd–Sn": {"least_angstrom": 2.67, "mean_angstrom": 3.29, "film_atoms": 14, "film_atoms_near_the_least": 4, "near_means_within_angstrom": 0.35}}, "in_the_top_angstrom_of_a_cell_of_the_bare_face": "3 O, 2 Ca and 2 Sn", "area_angstrom2": 89.2, "film_principal_strains": [0.0327, -0.0587], "angle_as_laid_between_film_shortest_in_plane_bond_and_face_shortest_repeat_degrees": 24.8, "k_mesh": [3, 3, 1], "electron_barrier_with_HSE06_edges_eV": 1.22, "ceramic_HSE06_gap_on_its_mesh_eV": 4.28, "barrier_range_over_the_middle_atoms_eV": 0.54, "barrier_definition": "The bulk's HSE06 conduction edge, lined up on the electrostatic potential at the slab's middle atoms, less the slab's r²SCAN+rVV10 Fermi level. The range is the span of those atoms' line-ups. That span is between single sites of a thin, relaxed slab, and isn't the mean's error. In 173 test designs the innermost atoms alone moved the mean by at most about 0.25 eV.", "bulk_HSE06_and_r2SCAN_edges_seconds_on_16_CPUs": 194, "crystals": ["CaSnO₃ is indexed in Pnma, with a = 5.670 Å, b = 7.870 Å, c = 5.498 Å, as DFT relaxed it. It started from the Crystallography Open Database's entry 9015404, which PET-MAD relaxed first."], "structure_relaxed_by_PET_MAD": {"cell_angstrom": [[5.67, 7.87, 0.0], [-5.67, 7.87, 0.0], [0.0, 0.0, 29.762]], "elements": ["O", "O", "O", "O", "O", "O", "Ca", "Ca", "Sn", "Sn", "Sn", "Sn", "Ca", "Ca", "O", "O", "O", "O", "O", "O", "O", "O", "O", "O", "O", "O", "Ca", "Ca", "Sn", "Sn", "Sn", "Sn", "Ca", "Ca", "O", "O", "O", "O", "O", "O", "O", "O", "O", "O", "O", "O", "Ca", "Ca", "Sn", "Sn", "Sn", "Sn", "Ca", "Ca", "O", "O", "O", "O", "O", "O", "O", "O", "O", "O", "O", "O", "Ca", "Ca", "Sn", "Sn", "Sn", "Sn", "Ca", "Ca", "O", "O", "O", "O", "O", "O", "Pd", "Pd", "Pd", "Pd", "Pd", "Pd", "Pd", "Pd", "Pd", "Pd", "Pd", "Pd", "Pd", "Pd", "Pd", "Pd", "Pd", "Pd", "Pd", "Pd", "Pd", "Pd", "Pd", "Pd", "Pd", "Pd", "Pd", "Pd", "Pd", "Pd", "Pd", "Pd", "Pd", "Pd", "Pd", "Pd", "Pd", "Pd", "Pd", "Pd", "Pd", "Pd", "Pd", "Pd", "Pd", "Pd", "Pd", "Pd", "Pd", "Pd", "Pd", "Pd", "Pd", "Pd", "Pd", "Pd"], "positions_angstrom": [[-0.964, 11.722, 5.5], [-0.964, 3.852, 5.5], [-0.964, 7.945, 5.5], [4.706, 7.945, 5.5], [2.537, 5.898, 5.722], [-3.133, 5.898, 5.722], [0.12, 1.964, 6.239], [0.12, 9.834, 6.239], [-2.663, 7.784, 6.45], [3.008, 7.784, 6.45], [-2.663, 11.884, 6.45], [-2.663, 4.014, 6.45], [0.145, 13.769, 5.983], [0.145, 5.899, 5.983], [-3.16, 9.834, 6.548], [2.511, 9.834, 6.548], [1.186, 4.284, 7.424], [1.186, 12.154, 7.424], [1.186, 7.514, 7.425], [-4.485, 7.514, 7.425], [-1.792, 12.158, 8.237], [-1.792, 4.288, 8.237], [3.878, 7.512, 8.238], [-1.792, 7.512, 8.238], [-0.253, 9.835, 8.521], [-0.253, 1.965, 8.521], [2.519, 5.899, 9.153], [-3.151, 5.899, 9.153], [-5.653, 7.876, 9.113], [0.018, 7.876, 9.113], [0.017, 3.926, 9.112], [0.017, 11.796, 9.112], [-2.563, 9.836, 9.19], [3.108, 9.836, 9.19], [0.235, 5.901, 9.661], [0.235, 13.771, 9.661], [1.697, 3.507, 10.229], [1.697, 11.377, 10.229], [-3.973, 8.298, 10.229], [1.697, 8.298, 10.229], [-1.112, 11.369, 10.808], [-1.098, 3.513, 10.846], [-1.1, 8.27, 10.842], [4.574, 8.298, 10.847], [3.071, 5.926, 11.394], [-2.584, 5.889, 11.401], [0.303, 1.975, 11.861], [0.298, 9.834, 11.804], [-2.81, 7.863, 11.904], [2.865, 7.902, 11.91], [-2.808, 11.796, 11.89], [-2.797, 3.924, 11.912], [-0.25, 13.765, 11.937], [-0.228, 5.913, 11.954], [-3.048, 9.822, 12.452], [2.61, 9.859, 12.484], [1.158, 4.349, 12.975], [1.169, 12.244, 13.005], [1.17, 7.479, 13.015], [-4.52, 7.426, 13.031], [-1.592, 12.264, 13.47], [-1.588, 4.25, 13.694], [4.0, 7.657, 13.662], [-1.634, 7.412, 13.603], [-0.348, 9.818, 14.091], [-0.009, 1.974, 14.236], [2.743, 5.943, 14.584], [-3.072, 5.819, 14.561], [-5.6, 7.858, 14.756], [0.053, 7.902, 14.7], [0.206, 3.955, 14.756], [-0.018, 11.744, 14.662], [-2.682, 9.686, 14.681], [3.193, 9.932, 14.689], [0.404, 5.958, 15.274], [-0.246, 13.728, 15.267], [2.167, 3.807, 15.473], [1.814, 11.654, 15.525], [-3.731, 7.81, 15.619], [1.817, 8.37, 15.668], [3.425, 10.186, 17.618], [3.834, 13.006, 17.468], [1.858, 14.777, 17.511], [5.389, 8.504, 17.369], [6.234, 14.028, 17.435], [4.32, 15.838, 17.168], [2.25, 17.489, 17.597], [5.785, 11.247, 17.387], [6.673, 16.943, 17.475], [4.706, 18.672, 17.194], [8.265, 12.319, 17.381], [1.452, 11.891, 17.499], [5.062, 21.454, 17.364], [8.653, 15.212, 17.35], [3.83, 8.65, 19.765], [4.248, 11.53, 19.787], [2.217, 13.226, 19.726], [0.187, 14.878, 19.736], [6.673, 12.617, 19.735], [4.655, 14.344, 19.71], [2.653, 16.016, 19.797], [6.249, 9.81, 19.751], [7.077, 15.408, 19.742], [5.063, 17.14, 19.627], [3.056, 18.827, 19.759], [7.477, 18.246, 19.803], [5.472, 19.942, 19.68], [9.103, 13.725, 19.597], [4.262, 7.201, 22.015], [4.667, 10.012, 22.015], [2.642, 11.698, 22.015], [0.617, 13.384, 22.015], [7.097, 11.136, 22.015], [5.072, 12.822, 22.015], [3.047, 14.509, 22.015], [1.022, 16.195, 22.015], [7.502, 13.947, 22.015], [5.477, 15.633, 22.015], [3.452, 17.319, 22.015], [7.907, 16.757, 22.015], [5.882, 18.444, 22.015], [3.857, 20.13, 22.015], [3.182, 10.199, 24.262], [3.587, 13.01, 24.262], [1.562, 14.696, 24.262], [5.207, 8.513, 24.262], [6.017, 14.134, 24.262], [3.992, 15.82, 24.262], [1.967, 17.507, 24.262], [5.612, 11.323, 24.262], [6.422, 16.945, 24.262], [4.397, 18.631, 24.262], [8.042, 12.448, 24.262], [1.157, 11.885, 24.262], [4.802, 21.442, 24.262], [8.447, 15.258, 24.262]]}, "structure_relaxed_by_DFT": {"cell_angstrom": [[5.67, 7.87, 0.0], [-5.67, 7.87, 0.0], [0.0, 0.0, 29.762]], "elements": ["O", "O", "O", "O", "O", "O", "Ca", "Ca", "Sn", "Sn", "Sn", "Sn", "Ca", "Ca", "O", "O", "O", "O", "O", "O", "O", "O", "O", "O", "O", "O", "Ca", "Ca", "Sn", "Sn", "Sn", "Sn", "Ca", "Ca", "O", "O", "O", "O", "O", "O", "O", "O", "O", "O", "O", "O", "Ca", "Ca", "Sn", "Sn", "Sn", "Sn", "Ca", "Ca", "O", "O", "O", "O", "O", "O", "O", "O", "O", "O", "O", "O", "Ca", "Ca", "Sn", "Sn", "Sn", "Sn", "Ca", "Ca", "O", "O", "O", "O", "O", "O", "Pd", "Pd", "Pd", "Pd", "Pd", "Pd", "Pd", "Pd", "Pd", "Pd", "Pd", "Pd", "Pd", "Pd", "Pd", "Pd", "Pd", "Pd", "Pd", "Pd", "Pd", "Pd", "Pd", "Pd", "Pd", "Pd", "Pd", "Pd", "Pd", "Pd", "Pd", "Pd", "Pd", "Pd", "Pd", "Pd", "Pd", "Pd", "Pd", "Pd", "Pd", "Pd", "Pd", "Pd", "Pd", "Pd", "Pd", "Pd", "Pd", "Pd", "Pd", "Pd", "Pd", "Pd", "Pd", "Pd"], "positions_angstrom": [[-0.964, 11.722, 5.5], [-0.964, 3.852, 5.5], [-0.964, 7.945, 5.5], [4.706, 7.945, 5.5], [2.537, 5.898, 5.722], [-3.133, 5.898, 5.722], [0.12, 1.964, 6.239], [0.12, 9.834, 6.239], [-2.663, 7.784, 6.45], [3.008, 7.784, 6.45], [-2.663, 11.884, 6.45], [-2.663, 4.014, 6.45], [0.145, 13.769, 5.983], [0.145, 5.899, 5.983], [-3.16, 9.834, 6.548], [2.511, 9.834, 6.548], [1.186, 4.284, 7.424], [1.186, 12.154, 7.424], [1.186, 7.514, 7.425], [-4.485, 7.514, 7.425], [-1.792, 12.158, 8.237], [-1.792, 4.288, 8.237], [3.878, 7.512, 8.238], [-1.792, 7.512, 8.238], [-0.253, 9.835, 8.521], [-0.253, 1.965, 8.521], [2.519, 5.899, 9.153], [-3.151, 5.899, 9.153], [-5.653, 7.876, 9.113], [0.018, 7.876, 9.113], [0.017, 3.926, 9.112], [0.017, 11.796, 9.112], [-2.563, 9.836, 9.19], [3.108, 9.836, 9.19], [0.235, 5.901, 9.661], [0.235, 13.771, 9.661], [1.697, 3.507, 10.229], [1.697, 11.377, 10.229], [-3.973, 8.298, 10.229], [1.697, 8.298, 10.229], [-1.118, 11.36, 10.798], [-1.109, 3.502, 10.818], [-1.102, 8.287, 10.824], [4.567, 8.303, 10.824], [3.087, 5.918, 11.374], [-2.573, 5.895, 11.365], [0.317, 1.979, 11.826], [0.326, 9.839, 11.788], [-2.8, 7.863, 11.899], [2.87, 7.891, 11.902], [-2.802, 11.796, 11.888], [-2.792, 3.935, 11.904], [-0.258, 13.771, 11.966], [-0.246, 5.92, 11.978], [-3.045, 9.826, 12.431], [2.633, 9.852, 12.445], [1.155, 4.345, 12.936], [1.163, 12.221, 12.956], [1.18, 7.476, 12.991], [-4.503, 7.435, 12.989], [-1.601, 12.252, 13.492], [-1.606, 4.305, 13.629], [4.025, 7.575, 13.613], [-1.631, 7.405, 13.572], [-0.292, 9.805, 14.029], [-0.1, 1.985, 14.135], [2.689, 5.931, 14.544], [-3.134, 5.847, 14.559], [-5.582, 7.894, 14.718], [0.054, 7.899, 14.701], [0.167, 3.945, 14.716], [0.013, 11.722, 14.658], [-2.602, 9.729, 14.639], [3.192, 9.909, 14.638], [0.402, 5.943, 15.186], [0.039, 13.735, 15.175], [2.119, 3.772, 15.432], [1.876, 11.596, 15.461], [-3.699, 7.945, 15.574], [1.892, 8.296, 15.618], [3.417, 10.182, 17.542], [3.845, 12.987, 17.389], [1.885, 14.764, 17.441], [5.38, 8.488, 17.309], [6.222, 14.022, 17.37], [4.331, 15.857, 17.134], [2.256, 17.497, 17.499], [5.783, 11.229, 17.321], [6.667, 16.968, 17.408], [4.704, 18.703, 17.136], [8.282, 12.363, 17.31], [1.46, 11.897, 17.438], [5.078, 21.472, 17.267], [8.63, 15.21, 17.287], [3.824, 8.642, 19.681], [4.251, 11.529, 19.702], [2.226, 13.232, 19.648], [0.182, 14.869, 19.656], [6.668, 12.624, 19.655], [4.647, 14.353, 19.632], [2.645, 16.021, 19.704], [6.247, 9.806, 19.663], [7.068, 15.41, 19.652], [5.066, 17.153, 19.564], [3.045, 18.824, 19.663], [7.485, 18.249, 19.719], [5.469, 19.947, 19.6], [9.101, 13.728, 19.492], [4.249, 7.194, 21.919], [4.654, 10.004, 21.919], [2.629, 11.691, 21.919], [0.604, 13.377, 21.919], [7.084, 11.128, 21.919], [5.059, 12.815, 21.919], [3.034, 14.501, 21.919], [1.009, 16.188, 21.919], [7.49, 13.939, 21.919], [5.464, 15.626, 21.919], [3.439, 17.312, 21.919], [7.895, 16.75, 21.919], [5.869, 18.436, 21.919], [3.844, 20.123, 21.919], [3.169, 10.192, 24.166], [3.574, 13.002, 24.166], [1.549, 14.689, 24.166], [5.194, 8.505, 24.166], [6.004, 14.126, 24.166], [3.979, 15.813, 24.166], [1.954, 17.499, 24.166], [5.599, 11.316, 24.166], [6.409, 16.937, 24.166], [4.384, 18.624, 24.166], [8.03, 12.44, 24.166], [1.144, 11.878, 24.166], [4.789, 21.434, 24.166], [8.434, 15.251, 24.166]]}, "run_times": ["search of a film's placings with PET-MAD (136 atoms): 103 s on 16 vCPUs (Intel Xeon).", "r²SCAN+rVV10 relaxation of a slab, 5 runs (56 to 136 atoms): 36 to 812 s each on 16 vCPUs (AMD EPYC).", "r²SCAN+rVV10 levels of a slab (136 atoms): 140 s on 16 vCPUs (AMD EPYC)."]}